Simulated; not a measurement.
{"formula": "KHf2Te4", "space_group": "C2/m", "property": "relaxed structure and formation energy", "method": {"name": "r²SCAN+rVV10", "program": "dft"}, "notes": ["A learned potential took the relaxation's first steps, and DFT finished it. No distortion of lower symmetry was looked for, except any that an order of spins or orbitals brings, so the crystal may be unstable against one.", "The values with spin–orbit coupling rest on a further run, with no atom moved. All the others leave it out.", "The hull is built from a list of measured and predicted phases of these elements, in the same method. Most of those were relaxed by a learned potential and then loosely by DFT, which in a few left the potential's cell as it was.", "In our tests the cohesive energies of 22 transition metals missed by 0.4 eV per atom on average, and a compound carries its elements' errors in proportion.", "The states at the Fermi level are averaged over about 0.1 eV.", "A label such as Te1 counts that element's sites, in the structure's order.", "The formation energy is relative to bcc K, hcp Hf and trigonal Te.", "Our list of phases has no other structure of this formula, so none was compared."], "values": {"formation_energy_eV_per_atom": -1.054, "energy_above_hull_meV_per_atom": 0, "cohesive_energy_eV_per_atom": 4.53, "band_gap_eV": 0.0, "states_at_fermi_level_per_eV_per_atom": 0.37, "unenhanced_sommerfeld_coefficient_mJ_per_K2_per_mol_of_atoms": 0.86, "density_g_per_cm3": 6.29, "volume_Å3_per_atom": 34.19, "magnetic_order": "none", "formation_energy_with_spin_orbit_eV_per_atom": -1.046, "band_gap_with_spin_orbit_eV": 0.0, "states_at_fermi_level_with_spin_orbit_per_eV_per_atom": 0.37, "dimensions_of_bonding": 3, "is_polar": false, "nearest_neighbours_Å": {"Hf–Te": 2.88, "K–Te": 3.46}, "neighbours": {"K": "6 Te (4 at 3.46 and 2 at 3.50 Å)", "Hf": "6 Te at 2.88 to 2.91 Å [HfTe₆ octahedron, angles 87 to 95°]", "Te1": "3 Hf (1 at 2.88 and 2 at 2.89 Å) and 1 K at 3.50 Å", "Te2": "3 Hf (1 at 2.90 and 2 at 2.91 Å) and 2 K at 3.46 Å"}, "shortest_distances_of_other_pairs_Å": {"Hf–Hf": 3.9}, "lowest_mixture_of_other_formulas": [{"formula": "K2Hf3Te6", "space_group": "C2/m", "share_of_atoms": 0.786, "formation_energy_eV_per_atom": -1.065, "structure_is_from": "Alexandria"}, {"formula": "HfTe2", "space_group": "P-3m1", "share_of_atoms": 0.214, "formation_energy_eV_per_atom": -0.981, "structure_is_from": "the Materials Project"}], "energy_above_that_mixture_meV_per_atom": -7}, "structure": {"cell": {"a": 18.355, "b": 4.039, "c": 6.909, "beta": 110.85}, "sites": [["K", "2a", 0, 0, 0], ["Hf", "4i", 0.2501, 0, 0.259], ["Te", "4i", 0.1468, 0, 0.4903], ["Te", "4i", 0.3489, 0, 0.0119]], "relaxed_in": "r²SCAN+rVV10", "before_relaxation": {"source": "a guess, made by putting other elements into another crystal's structure, and relaxing or resizing it with learned potentials", "space_group": "C2/m", "cell": {"a": 18.631, "b": 4.055, "c": 6.91, "beta": 110.51}, "sites": [["K", "2a", 0, 0, 0], ["Hf", "4i", 0.2498, 0, 0.2573], ["Te", "4i", 0.1488, 0, 0.4926], ["Te", "4i", 0.3482, 0, 0.0102]]}}, "notes_on_the_results": {"notes": ["Through its 6 Te, Hf shares edges with 6 Hf. That count leaves out K.", "The relaxed crystal is itself among the listed phases, one built by analogy with a form of RbHf₂Te₄.", "No lower state came from starting with parallel or opposed spins."], "on_the_method": {"known_error": "On compounds with a large volume per atom in our tests, it missed measured formation enthalpies by 0.06 eV per atom and volumes by 1.7% on average. Its competing phases and elements may have used any of our builds. Put on one zero, their energies agreed within 0.13 meV per atom in nine of ten, but about one magnetic run in fifty ended in another state."}}, "run_times": {"relaxation_and_ground_state": ["The learned potential PET-MAD, first guess at the structure, which DFT may not use (7 atoms): 11 s on 4 vCPUs (Intel Xeon).", "r²SCAN+rVV10 single point, 5 runs (7 atoms): from 16 s (135 k-points, light settings) to 25 s (192 k-points, light settings) on 4 vCPUs (Intel Xeon), summing to 1.7 min.", "r²SCAN+rVV10 single point, 9 runs: from 7 s (7 atoms, 135 k-points, spin-polarised, light settings) to 36 s (14 atoms, 96 k-points, spin-polarised, light settings) on 16 vCPUs, summing to 2.5 min.", "r²SCAN+rVV10 relaxation (7 atoms, 200 k-points, 5 steps): 19 s on 16 vCPUs (Intel Xeon).", "r²SCAN+rVV10 single point with band energies (7 atoms, 200 k-points, bands at 264 k-points): 16 s on 16 vCPUs (Intel Xeon).", "r²SCAN+rVV10 single point with density of states (7 atoms, 135 k-points, 1,080-point k-mesh for the density of states): 12 s on 16 vCPUs (AMD EPYC).", "r²SCAN+rVV10+SOC single point with density of states (7 atoms, 135 k-points, 1,080-point k-mesh for the density of states): 41 s on 16 vCPUs (Intel Xeon).", "Together these used 71 vCPU-minutes."]}}